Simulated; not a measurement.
{"formula": "La2AgInTe5", "space_group": "Cmc2_1", "property": "relaxed structure and formation energy", "method": {"name": "r²SCAN+rVV10", "program": "dft"}, "notes": ["The values with spin–orbit coupling rest on a further run, with no atom moved. All the others leave it out.", "The hull is built from a list of measured and predicted phases of these elements, in the same method. Most of those were relaxed by a learned potential and then loosely by DFT, which in a few left the potential's cell as it was.", "In our tests the cohesive energies of 22 transition metals missed by 0.4 eV per atom on average, and a compound carries its elements' errors in proportion.", "A label such as La1 counts that element's sites, in the structure's order.", "Our list of phases has no other structure of this formula, so none was compared.", "r²SCAN+rVV10 puts Cu's and Ag's filled d levels too high, so such a compound's gap is typically 0.6 to 1.1 eV too narrow, and can close."], "structure": {"cell": {"a": 4.433, "b": 19.508, "c": 12.926}, "sites": [["Ag", "4a", 0, 0.226, 0], ["La", "4a", 0, 0.1202, 0.279], ["La", "4a", 0, 0.1243, 0.658], ["In", "4a", 0, 0.4103, 0.4492], ["Te", "4a", 0, 0.0353, 0.0525], ["Te", "4a", 0, 0.298, 0.6387], ["Te", "4a", 0, 0.2988, 0.3139], ["Te", "4a", 0, 0.3657, 0.97], ["Te", "4a", 0, 0.49, 0.2591]], "relaxed_in": "r²SCAN+rVV10", "before_relaxation": {"source": "a calculated one from the Alexandria database", "space_group": "Cmc2_1", "cell": {"a": 4.476, "b": 19.634, "c": 13.065}, "sites": [["Ag", "4a", 0, 0.2322, 0], ["La", "4a", 0, 0.1209, 0.2636], ["La", "4a", 0, 0.1238, 0.6415], ["In", "4a", 0, 0.4114, 0.4324], ["Te", "4a", 0, 0.0365, 0.0405], ["Te", "4a", 0, 0.2972, 0.627], ["Te", "4a", 0, 0.3003, 0.2956], ["Te", "4a", 0, 0.3686, 0.953], ["Te", "4a", 0, 0.4909, 0.2416]]}}, "values": {"formation_energy_eV_per_atom": -1.145, "energy_above_hull_meV_per_atom": 49, "cohesive_energy_eV_per_atom": 4.12, "band_gap_eV": 0.79, "gap_is_direct": false, "least_direct_gap_eV": 0.94, "density_g_per_cm3": 6.76, "volume_Å3_per_atom": 31.05, "magnetic_order": "none", "formation_energy_with_spin_orbit_eV_per_atom": -1.139, "band_gap_with_spin_orbit_eV": 0.74, "least_direct_gap_with_spin_orbit_eV": 0.74, "dimensions_of_bonding": 3, "is_polar": true, "nearest_neighbours_Å": {"Ag–Te": 2.75, "In–Te": 2.79, "La–Te": 3.28}, "neighbours": {"Ag": "5 Te (1 at 2.75, 2 at 2.89 and 2 at 3.31 Å) and 2 In at 3.52 Å [1 more Te at 3.78 Å]", "La1 and La2": "8 Te at 3.28 to 3.51 Å", "In": "5 Te (4 at 2.79 to 2.91 and 1 at 3.29 Å) and 2 Ag at 3.52 Å", "Te1": "2 In at 2.80 Å (105° apart) and 2 La at 3.36 and 3.40 Å", "Te2": "2 Ag at 2.89 Å (100° apart), 3 La (2 at 3.28 and 1 at 3.40 Å) and 1 In at 3.29 Å", "Te3": "1 In at 2.79 Å, 2 Ag at 3.31 Å and 3 La (2 at 3.35 and 1 at 3.51 Å)", "Te4": "1 Ag at 2.75 Å and 4 La (2 at 3.30 and 2 at 3.33 Å)", "Te5": "1 In at 2.91 Å and 4 La (2 at 3.38 and 2 at 3.40 Å)"}, "lowest_mixture_of_other_formulas": [{"formula": "La6Te11", "space_group": "C222", "share_of_atoms": 0.63, "formation_energy_eV_per_atom": -1.717, "structure_is_from": "our own calculations"}, {"formula": "InTe", "space_group": "R3m", "share_of_atoms": 0.148, "formation_energy_eV_per_atom": -0.439, "structure_is_by_analogy": true}, {"formula": "AgInTe2", "space_group": "I-42d", "share_of_atoms": 0.148, "formation_energy_eV_per_atom": -0.325, "structure_is_from": "the Materials Project"}, {"formula": "Ag", "share_of_atoms": 0.074}], "energy_above_that_mixture_meV_per_atom": 49}, "notes_on_the_results": {"notes": ["DFT reaches this structure both by itself and after a learned potential has taken the relaxation's first steps. No distortion of lower symmetry was looked for, except any that an order of spins or orbitals brings, so the crystal may be unstable against one.", "Through its 5 Te, Ag shares edges with 2 Ag, 6 La and 2 In, and corners with 4 La. Through its 8 Te, each La shares faces with 3 La, edges with 3 Ag, 3 La and 2 In, and corners with 2 Ag, 4 La and 3 In. Through its 5 Te, In shares edges with 2 Ag and 4 La, and corners with 6 La and 2 In (In–Te–In 105°).", "The formation energy is relative to fcc Ag, double hcp La, fcc In and trigonal Te.", "No moments survive from a start with parallel spins.", "The band gap is indirect, from a point near k = (0.19, 1, 0) to a point near k = (0, 0, 0.11). The least direct gap lies at a point near k = (0, 0, 0.11). Here k is in the reciprocal axes of the conventional cell."], "on_the_method": {"known_error": "On compounds with a large volume per atom in our tests, it missed measured formation enthalpies by 0.06 eV per atom and volumes by 1.7% on average. Its competing phases and elements may have used any of our builds. Put on one zero, their energies agreed within 0.13 meV per atom in nine of ten, but about one magnetic run in fifty ended in another state."}}, "run_times": {"relaxation_and_ground_state": ["The learned potential PET-MAD, first guess at the structure, which DFT may not use (18 atoms): 12 s on 4 vCPUs (AMD EPYC).", "r²SCAN+rVV10 single point, 3 runs (18 atoms): from 29 s (24 k-points) to 55 s (20 k-points, spin-polarised) on 4 vCPUs (AMD EPYC), summing to 2.3 min.", "r²SCAN+rVV10 single point, 2 runs (18 atoms, 80 k-points): 17 to 18 s each on 16 vCPUs (AMD EPYC).", "r²SCAN+rVV10 relaxation, 2 runs (18 atoms, 8 steps): 26 s (20 k-points) and 34 s (40 k-points) on 16 vCPUs (AMD EPYC).", "r²SCAN+rVV10 single point with band energies, 3 runs (18 atoms, 80 k-points): from 21 s (bands at 7 k-points) to 43 s (bands at 69 k-points) on 16 vCPUs (AMD EPYC), summing to 88 s.", "r²SCAN+rVV10+SOC single point with band energies (18 atoms, 24 k-points, bands at 14 k-points): 62 s on 16 vCPUs (AMD EPYC).", "Together these used 75 vCPU-minutes."]}}